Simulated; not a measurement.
{"formula": "In4Te3", "space_group": "Pnnm", "property": "relaxed structure and ground state", "method": {"name": "rev-vdW-DF2", "program": "VASP 6.6.1", "in_general": "The crystal is relaxed with density functional theory in VASP, a plane-wave PAW code, using rev-vdW-DF2, a nonlocal van der Waals functional, with spin. DFT starts from a learned potential's guess (PET-MAD or PET-OMat) where that lies near the starting structure, and from the starting structure too where the guess goes far. A few collinear magnetic orders are tried wherever a moment survives, and the relaxation keeps the starting symmetry unless such an order lowers it. All this is at 0 K, for perfectly ordered crystals, without zero-point energy, spin–orbit coupling or a Hubbard U. VASP gives the energies, forces and stresses, and our own optimiser moves the atoms and the cell, with the stress corrected for the finite cutoff.", "caveats": ["Spin–orbit coupling, which is left out, may narrow or close this gap. In our tests on 257 tellurides, pooled over methods from PBE and r²SCAN to hybrids and G₀W₀, it took 0.2 eV off the gap in the median, and up to 0.6."]}, "structure": {"cell": {"a": 12.896, "b": 15.715, "c": 4.501}, "sites": [["In", "4g", 0.0235, 0.1826, 0], ["In", "4g", 0.1053, 0.4287, 0], ["In", "4g", 0.1474, 0.0351, 0], ["In", "4g", 0.1582, 0.7152, 0], ["Te", "4g", 0.3535, 0.4203, 0], ["Te", "4g", 0.3624, 0.0953, 0], ["Te", "4g", 0.3668, 0.776, 0]], "relaxed_in": "rev-vdW-DF2", "starting_structure": "a measured one from the Crystallography Open Database", "before_relaxation": {"space_group": "Pnnm", "cell": {"a": 12.756, "b": 15.63, "c": 4.441}, "sites": [["In", "4g", 0.0248, 0.1831, 0], ["In", "4g", 0.1019, 0.4276, 0], ["In", "4g", 0.1459, 0.036, 0], ["In", "4g", 0.1551, 0.7154, 0], ["Te", "4g", 0.3519, 0.4223, 0], ["Te", "4g", 0.3605, 0.0965, 0], ["Te", "4g", 0.3626, 0.7739, 0]]}}, "values": {"volume_Å3_per_atom": 32.57, "density_g_per_cm3": 6.13, "formation_energy_eV_per_atom": -0.272, "band_gap_eV": 0.09, "least_direct_gap_eV": 0.09, "magnetic_order": "none"}, "measured": ["Measured at an unlisted temperature: a = 12.756 Å, b = 15.630 Å and c = 4.441 Å (Hogg and Sutherland, Acta Crystallographica B 29, 2483, 1973; COD 2106339). The relaxed volume is 3.0% larger. In the measured cell, the relaxed fractional coordinates put every atom within 0.07 Å of its measured place."], "notes_on_the_results": {"notes": ["Relaxed In₄Te₃: space group Pnnm, 28 atoms in the primitive cell, 32.57 Å³ per atom, 6.13 g/cm³", "Neighbours: In1 has 2 In at 2.82 and 2.84 Å and 4 Te (2 at 3.04 and 2 at 3.53 Å) [InTe₄, all to one side, with angles of 79, 92, 96 and 169°]. In2 has 5 Te (1 at 3.20, 2 at 3.31 and 2 at 3.48 Å) and 1 In at 3.52 Å [2 more Te at 3.88 Å]. In3 and In4 have 1 In at 2.82 to 2.84 Å and 3 Te at 2.86 to 2.95 Å [InTe₃, with angles of 100, 102, 103 and 107°]. Te1 has 5 In (2 at 2.88, 1 at 3.20 and 2 at 3.53 Å). Te2 has 5 In (1 at 2.93, 2 at 2.95 and 2 at 3.48 Å). Te3 has 5 In (1 at 2.86, 2 at 3.04 and 2 at 3.31 Å).", "DFT ends in this structure both from the starting structure and from a learned potential's guess.", "Formation energy: −0.272 eV per atom, from tetragonal In (space group I4/mmm) and trigonal Te (space group P3_121).", "Magnetism: no moments survive from a start with parallel spins.", "Band gap (rev-vdW-DF2): 0.09 eV, direct, at a point near k = (0, 0.06, 0). Spin–orbit coupling, which is left out, may narrow or close this gap. In our tests on 257 tellurides, pooled over methods from PBE and r²SCAN to hybrids and G₀W₀, it took 0.2 eV off the gap in the median, and up to 0.6. Here k is in the reciprocal axes of the conventional cell."]}, "run_times": {"this_calculation": ["The learned potential PET-MAD, first guess at the structure, which DFT may not use (28 atoms): 17 s on 4 vCPUs (AMD EPYC).", "VASP, rev-vdW-DF2 single point, 2 runs (28 atoms, 6 k-points, spin-polarised, light settings): 2.4 to 2.5 min each on 32 vCPUs (AMD EPYC).", "The learned potential PET-OMat, finite-difference Hessian to precondition DFT's relaxation, 3 runs (28 atoms): 11 to 15 s each on 4 vCPUs (AMD EPYC), summing to 38 s.", "VASP, rev-vdW-DF2 relaxation, 3 runs (28 atoms): from 9.2 min (6 k-points, 4 steps) to 34 min (24 k-points, 6 steps) on 32 vCPUs (AMD EPYC), summing to 63 min.", "VASP, rev-vdW-DF2 single point with band energies (28 atoms, 24 k-points, bands at 161 k-points): 54 min on 32 vCPUs (AMD EPYC).", "Together these used 65 vCPU-hours."]}}